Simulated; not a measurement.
{"formula": "C3H5LiO4", "space_group": "P2_1/c", "property": "surface energy and band edges", "of": {"face": "(1 1 -2)", "termination": "H (out of Li2H5CO), with Li2H4CO (out of Li2H5CO) at 1.08 Å and HO3 at 1.42 Å beneath it as cut"}, "method": {"name": "r²SCAN+rVV10 on a slab, with HSE06 for the band edges that are marked so", "program": "dft", "known_error": "In our tests on ten faces, ionisation energies were on average 0.4 eV off in HSE06 and 0.8 in r²SCAN, and up to 1.1 and 1.7 too low (MgO), and seven faces' affinities 0.3 and 0.4 eV off on average, and up to 0.9 and 1.2; the surface energy is untested."}, "notes": ["The band edges are the crystal's own, and leave out the face's states in the gap.", "Layers, chains or molecules can stay where the learned potential left them, with forces under the limit, so the outer atoms' moves are unsure.", "The cut isn't flat, but goes round some atoms.", "The cut breaks 4.5 Li–O (1.90 to 1.93 Å) bonds per nm², for the two new faces together.", "The slab is bare and stoichiometric. A learned potential (PET-OMat) chose its cut and starting positions, from which r²SCAN+rVV10 relaxed it, with its middle held. A reconstruction may have been missed.", "The remaining notes are on the crystal's structure and ground state.", "The gap in r²SCAN+rVV10 is typically 20 to 30% too narrow, by our tests."], "caution": "Some of these results are doubtful; see the notes after them.", "values": {"surface_energy_J_per_m2": 0.33, "ionisation_energy_eV": 6.75, "electron_affinity_eV": 1.25, "ionisation_energy_hse06_eV": 7.58, "electron_affinity_hse06_eV": 0.74, "gap_at_face_eV": 4.63, "filled_surface_states_above_valence_top_eV": 0.65, "empty_surface_states_below_conduction_bottom_eV": 0.23, "tensile_surface_stress_averaged_over_directions_N_per_m": 0.0, "outer_atoms_move_out_from_slab_middle_A": {"H": 0.02}}, "structure": {"cell": {"a": 4.982, "b": 11.395, "c": 8.69, "beta": 106.86}, "sites": [["Li", "4e", 0.1816, 0.1004, 0.2222], ["H", "4e", 0.2181, 0.61, 0.644], ["H", "4e", 0.2963, 0.0921, 0.7637], ["H", "4e", 0.3052, 0.6956, 0.232], ["H", "4e", 0.3383, 0.0241, 0.5885], ["H", "4e", 0.4475, 0.7105, 0.9757], ["C", "4e", 0.1176, 0.2366, 0.4913], ["C", "4e", 0.4238, 0.0909, 0.6797], ["C", "4e", 0.4113, 0.211, 0.6006], ["O", "4e", -0.0104, 0.175, 0.0215], ["O", "4e", 0.0205, 0.1673, 0.3757], ["O", "4e", 0.294, 0.5599, 0.7397], ["O", "4e", 0.5111, 0.6992, 0.2825]], "relaxed_in": "r²SCAN+rVV10", "starting_structure": "a measured one from the Crystallography Open Database", "slab": {"atoms": 260, "thickness_A": 17.6, "surface_cell": {"a": 11.16, "b": 12.44, "gamma": 105.5}}}, "ground_state": {"method": "r²SCAN+rVV10", "program": "dft", "energy_above_hull_meV_per_atom": 155, "magnetic_order": "none"}, "notes_on_the_results": {"notes": ["The lowest of the face's empty states lies only 1.47 eV under the vacuum level, and so may reach well outside the face."]}, "run_times": {"this_property": ["The learned potential PET-OMat, first guess at the structure, which DFT may not use (52 atoms): 14 s on 4 vCPUs (Intel Xeon).", "The learned potential PET-OMat, screening and relaxations of candidate slabs, 5 runs: from 9 s (at most 128 atoms) to 19 min (at most 200 atoms, 9 faces) on 16 vCPUs, summing to 39 min.", "r²SCAN+rVV10 relaxation in a fixed cell, 6 runs (cell with vacuum): from 16 s (52 atoms, 8 k-points, 10 steps) to 2.4 min (260 atoms, 4 k-points, 9 steps) on 16 vCPUs, summing to 7.9 min.", "r²SCAN+rVV10 single point, 12 runs: from 6 s (52 atoms, 45 k-points) to 63 s (260 atoms, 4 k-points, cell with vacuum) on 16 vCPUs, summing to 4.5 min.", "r²SCAN+rVV10 single point with band energies, 5 runs: from 6 s (52 atoms, 12 k-points, bands at 1 k-point) to 2.4 min (260 atoms, 4 k-points, bands at 14 k-points, cell with vacuum) on 16 vCPUs (AMD EPYC), summing to 5.0 min.", "HSE06 single point with band energies (52 atoms, 12 k-points, bands at 4 k-points): 33 s on 16 vCPUs (AMD EPYC).", "HSE06 single point, 3 runs (cell with vacuum): from 16 s (52 atoms, 6 k-points) to 3.4 min (156 atoms, 4 k-points) on 16 vCPUs (AMD EPYC), summing to 5.3 min.", "Together these used 17 vCPU-hours.", "These runs were for 3 cuts of its faces together."]}}